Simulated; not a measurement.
{"formula": "MgO", "space_group": "Fm-3m", "property": "the optical frequencies, with the atoms that move in each", "method": {"name": "lattice dynamics at Γ, starting from the crystal as relaxed in AM05", "program": "VASP 6.6.1", "run_in": "AM05", "as_run": ["VASP calculated the vibrations at Γ from displacements in AM05, for the relaxed crystal."], "in_general": "The harmonic frequencies at the zone centre of the primitive cell are calculated in the ground state's own method and magnetic order, for a metal or an insulator. They leave out the longitudinal shift, anharmonicity and the rest of the zone, so they can't show that a crystal is stable. Against 15 or more crystals' measurements, r²SCAN's and HSE06's highest frequency was typically 2 or 3% off, more if soft. Our DFT code gives the force constants, or VASP the forces on displaced atoms, from which our own scripts take them. The scripts impose the crystal's symmetry and the acoustic sum rule, and find the modes."}, "notes": ["VASP calculated the vibrations at Γ from displacements in AM05, for the relaxed crystal."], "structure": {"cell": {"a": 4.223}, "sites": [["Mg", "4a", 0, 0, 0], ["O", "4b", 0.5, 0.5, 0.5]], "relaxed_in": "AM05", "starting_structure": "a measured one from the Crystallography Open Database"}, "values": {"lowest_optical_vibration_at_Γ_in_cm⁻¹": 381, "highest_vibration_at_Γ_without_the_longitudinal_shift_in_cm⁻¹": 381}, "notes_on_the_results": {"notes": ["Optical vibrations at Γ in cm⁻¹: 381 (×3). Its kinetic energy is 60% O and 40% Mg. In a polar crystal these are the transverse frequencies.", "Each element's frequency in cm⁻¹, if one of its atoms moved in every primitive cell, all in step, with the other atoms held, as a root mean square over sites and directions: Mg 240 and O 296. That leaves out the forces between an atom and its own copies, the nearest 3.0 Å away, so an atom that moved alone could be far faster. The root mean square of all the frequencies at Γ, with the three acoustic ones as zero, is 269 cm⁻¹."]}, "run_times": {"this_calculation": ["VASP, AM05 forces in one displaced cell for Γ phonons, 2 runs (2 atoms, 8×8×8 k-mesh): 9 to 10 s each on 16 vCPUs (AMD EPYC)."]}}